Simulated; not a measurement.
{"formula": "CoVTe2", "space_group": "P2_1/c", "property": "relaxed structure and formation energy", "method": {"name": "r²SCAN+rVV10", "program": "dft", "known_error": "On layered crystals in our tests, it missed measured formation enthalpies by 0.08 eV per atom and volumes by 1.9% on average. Its competing phases and elements may have used any of our builds. Put on one zero, their energies agreed within 0.13 meV per atom in nine of ten, but about one magnetic run in fifty ended in another state."}, "notes": ["A learned potential took the relaxation's first steps, and DFT finished it. No distortion of lower symmetry was looked for, except any that an order of spins or orbitals brings, so the crystal may be unstable against one.", "The values with spin–orbit coupling rest on a further run, with no atom moved and the spins started along c. All the others leave it out.", "The hull is built from a list of measured and predicted phases of these elements, in the same method. Most of those were relaxed by a learned potential and then loosely by DFT, which in a few left the potential's cell as it was.", "In our tests the cohesive energies of 22 transition metals missed by 0.4 eV per atom on average, and a compound carries its elements' errors in proportion.", "A label such as Te1 counts that element's sites, in the structure's order.", "The formation energy is relative to ferromagnetic fcc Co (lower in r²SCAN+rVV10 than its usual form), bcc V and trigonal Te.", "r²SCAN+rVV10 can give a metal moments that are too large, or that the real one lacks, and can choose the wrong order.", "r²SCAN puts the magnetic metals Cr, Fe and Co too low in energy beside many of their compounds, so this crystal's energy above the hull may be too high."], "caution": "Some of these results are doubtful; see the notes after them.", "structure": {"cell": {"a": 8.13, "b": 6.304, "c": 7.93, "beta": 116.7}, "sites": [["Co", "4e", 0.113, 0.1347, 0.0569], ["V", "4e", 0.0193, 0.5286, 0.809], ["Te", "4e", 0.2175, 0.7362, 0.1397], ["Te", "4e", 0.3048, 0.2473, 0.3982]], "relaxed_in": "r²SCAN+rVV10", "before_relaxation": {"source": "a calculated one from the Open Quantum Materials Database", "space_group": "P2_1/c", "cell": {"a": 8.417, "b": 6.104, "c": 7.625, "beta": 114.25}, "sites": [["Co", "4e", 0.1005, 0.1481, 0.0579], ["V", "4e", 0.0161, 0.5225, 0.808], ["Te", "4e", 0.2135, 0.7443, 0.1372], ["Te", "4e", 0.2945, 0.2455, 0.3997]]}}, "values": {"formation_energy_eV_per_atom": -0.311, "energy_above_hull_meV_per_atom": 99, "cohesive_energy_eV_per_atom": 4.04, "band_gap_eV": 0.0, "states_at_fermi_level_per_eV_per_atom": 0.25, "unenhanced_sommerfeld_coefficient_mJ_per_K2_per_mol_of_atoms": 0.58, "density_g_per_cm3": 6.68, "volume_Å3_per_atom": 22.69, "magnetic_order": "antiferromagnetic", "kind_of_order_is_decided_in_this_method": true, "net_moment_μB_per_formula_unit": 0.0, "formation_energy_with_spin_orbit_eV_per_atom": -0.304, "band_gap_with_spin_orbit_eV": 0.0, "states_at_fermi_level_with_spin_orbit_per_eV_per_atom": 0.26, "dimensions_of_bonding": 2, "is_polar": false, "nearest_neighbours_Å": {"Co–Co": 2.36, "Co–Te": 2.52, "Co–V": 2.65}, "neighbours": {"Co": "1 Co at 2.36 Å, 4 Te at 2.52 to 2.64 Å and 4 V at 2.65 to 3.04 Å", "V": "4 Co at 2.65 to 3.04 Å, 5 Te at 2.71 to 2.92 Å and 3 V (1 at 3.20 and 2 at 3.26 Å) [1 more Te at 3.69 Å]", "Te1": "2 Co at 2.56 and 2.64 Å and 3 V (1 at 2.71, 1 at 2.72 and 1 at 2.92 Å)", "Te2": "2 Co at 2.52 and 2.54 Å and 2 V at 2.73 and 2.78 Å"}, "lowest_mixture_of_other_formulas": [{"formula": "VTe2", "space_group": "Pa-3", "share_of_atoms": 0.75, "formation_energy_eV_per_atom": -0.547, "structure_is_by_analogy": true}, {"formula": "Co", "share_of_atoms": 0.25}], "energy_above_that_mixture_meV_per_atom": 99}, "notes_on_the_results": {"notes": ["The states at the Fermi level are averaged over about 0.1 eV. Its bands overlap so little that this average may be what gives it most of them, so they and the Sommerfeld coefficient are only rough.", "Through its 4 Te, Co shares edges with 1 Co and 4 V, and corners with 2 Co (Co–Te–Co 113°) and 2 V. Through its 5 Te, V shares edges with 4 Co and 3 V, and corners with 2 Co and 2 V (V–Te–V 119°).", "The strongest bonds, judged by their lengths, form layers, and the shortest contact between those is Te–Te at 3.97 Å.", "Another structure of this formula, one built by analogy with a form of CoNbTe₂, in space group Cmce, lies 16 meV per atom above the crystal.", "The relaxed crystal is itself among the listed phases, one built by analogy with a form of CoTaTe₂.", "It has no gap, as the valence and conduction bands overlap, by at least 0.16 eV.", "With spin–orbit coupling it has no gap, as the valence and conduction bands overlap by at least 0.15 eV. Without it there is none, as they overlap by at least 0.16 eV. The two overlaps come from different k-points, so a change in them needn't all be the coupling's."]}, "run_times": {"relaxation_and_ground_state": ["The learned potential PET-OMat, first guess at the structure, which DFT may not use (16 atoms): 9 s on 4 vCPUs (Intel Xeon).", "r²SCAN+rVV10 single point (16 atoms, 30 k-points, spin-polarised): 42 s on 4 vCPUs (Intel Xeon).", "r²SCAN+rVV10 single point, 66 runs: from 7 s (16 atoms, 30 k-points, spin-polarised) to 3.6 min (16 atoms, 150 k-points, spin-polarised, light settings) on 16 vCPUs, summing to 78 min.", "r²SCAN+rVV10 relaxation, 11 runs (spin-polarised): from 40 s (16 atoms, 240 k-points, 2 steps) to 2.4 min (16 atoms, 120 k-points, 7 steps) on 16 vCPUs, summing to 15 min.", "r²SCAN+rVV10 single point (16 atoms, 150 k-points, spin-polarised, light settings): 8.8 min on 16 vCPUs (AMD EPYC).", "r²SCAN+rVV10 single point with band energies, 3 runs (32 atoms, 140 k-points, spin-polarised): from 60 s (bands at 20 k-points) to 4.0 min (bands at 112 k-points) on 16 vCPUs, summing to 6.1 min.", "r²SCAN+rVV10 single point with density of states (32 atoms, 24 k-points, 192-point k-mesh for the density of states, spin-polarised): 39 s on 16 vCPUs (AMD EPYC).", "r²SCAN+rVV10+SOC single point with density of states (32 atoms, 24 k-points, 192-point k-mesh for the density of states): 3.4 min on 16 vCPUs (AMD EPYC).", "r²SCAN+rVV10+SOC single point with band energies (32 atoms, 24 k-points, bands at 11 k-points): 1.8 min on 16 vCPUs (AMD EPYC).", "Together these used 30 vCPU-hours."]}}